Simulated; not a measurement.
{"formula": "Co2ZnIn", "space_group": "Pmmm", "property": "optical response and colour of a metal", "method": {"name": "r²SCAN", "program": "dft", "known_error": "In our tests on 21 metals, its reflectance near 633 nm missed the measured one by 4 percentage points in the median, but by 19 to 28 in copper, TiN and AuAl₂, and in an earlier test by 38 in VN."}, "notes": ["The spectrum is that of independent particles, without local fields or spin–orbit coupling. The free electrons' damping isn't calculated, but taken as 0.1 eV. The transitions between bands are smeared by 0.1 eV, and their lifetimes, which would smooth peaks and dips, are left out.", "A reflectance is a flat surface's at normal incidence, and the colour is that of its mirror reflection in daylight. They and ε are means over polarisations. The film is free-standing and has that mean ε, and the sunlight is AM1.5G. The sphere is far smaller than the wavelength, and a value for a range is a mean over photon energy. The dip is the lowest clear local minimum from 390 to 750 nm, and its place is only rough.", "These are the figures of the magnetic order that is given, and can change much with that order. The plasma energy and colour can be far off if the moments are false.", "The lowest plasmon is taken as the first energy at which ε₁ rises through zero with an ε₂ under 2, or under 5 if that zero is sharp. The strongest peak of energy loss can lie far higher. Over 8 eV ε₁ often grazes zero, so the plasmon can be many eV wide, and another zero could have counted. Its energy hasn't been tested against measurement.", "The remaining notes are on the crystal's structure and ground state.", "r²SCAN puts the magnetic metals Cr, Fe and Co too low in energy beside many of their compounds, so one that has been made can seem unstable, most of all where that element is among its competing phases.", "r²SCAN can give a metal moments that are too large, or that the real one lacks, and can choose the wrong order."], "caution": "The crystal's structure or ground state is in some doubt; see the notes after the results.", "values": {"unscreened_plasma_energy_of_free_electrons_eV": 6.39, "least_unscreened_plasma_energy_over_polarisations_eV": 6.18, "polarisation_of_plasmon_and_onset": "none, as they are those of the mean ε", "lowest_plasmon_eV": 13.87, "interband_onset_eV": null, "reflectance_percent": {"450 nm": 44, "550 nm": 44, "633 nm": 39, "650 nm": 38}, "permittivity_at_633_nm": {"ε1": 4.1, "ε2": 11}, "dip_in_reflectance": {"wavelength_nm": 660, "reflectance_percent": 38}, "interband_ε2": {"0.5 eV": 21, "0.75 eV": 11, "1 eV": 11, "1.25 eV": 9.1, "1.5 eV": 8.0, "2 eV": 12, "3 eV": 13, "5 eV": 12}, "colour_CIELAB": {"L*": 72, "a*": -3, "b*": -1, "C*": 3}, "sunlight_absorbed_by_an_opaque_piece_percent": 42, "daylight_through_a_10_nm_film_percent": 32, "width_of_hyperbolic_range_eV": 0.0, "absorption_of_a_small_sphere_in_water_um2_per_um3": {"400 to 700 nm": 16, "700 to 1350 nm": 10}, "mean_interband_ε2_from_800_to_2500_nm": 11}, "structure": {"cell": {"a": 2.879, "b": 3.391, "c": 5.778}, "sites": [["Co", "2q", 0, 0, 0.2246], ["Zn", "1f", 0.5, 0.5, 0], ["In", "1h", 0.5, 0.5, 0.5]], "relaxed_in": "r²SCAN", "starting_structure": "a calculated one from the Alexandria database"}, "ground_state": {"method": "r²SCAN", "program": "dft", "energy_above_hull_meV_per_atom": 180, "magnetic_order": "ferromagnetic", "kind_of_order_is_decided_in_this_method": false}, "notes_on_the_results": {"notes": ["The free electrons' plasma energy is 6.39 eV (6.2 along a, 6.7 along b and 6.2 along c). The mean ε₁ first rises through zero at 1.74 eV, but with an ε₂ of 9.2 that is too damped to count as a plasmon. The lowest zero that is sharp, or has little loss, is the plasmon at 13.87 eV.", "Up to 8 eV, the mean ε₂ of the transitions between bands has a local peak of 13 at 2.3 eV. It is already over 1 at 0.3 eV, the lowest energy that is looked at, so no onset is given. A clear window, in which it stays under 1 just above the plasmon, is looked for only where the plasmon lies under 5 eV.", "At 633 nm, depending on the polarisation, it reflects 38% along a, 44% along b and 36% along c, a contrast of 8 points.", "Between 0.5 and 5 eV, a small sphere of it in water absorbs with its most prominent peak at 1.65 eV, where its cross-section for each volume is 19 μm² per μm³ and ε is −2.7 + 7.0i for the polarisation that absorbs most. By 5 eV that cross-section has risen further, to 41. The sphere's plasmon needs ε₁ near −3.5 and a small ε₂.", "From 3.29 eV to 3.85 eV, ε₁ is negative for one polarisation and positive for another, and that is the widest of several such stretches. But to count as hyperbolic it has to be larger in size than ε₂ in both, and no such range is 0.05 eV wide. Within that stretch it comes nearest at 3.48 eV, where ε is 1.2 + 12i along a, −0.70 + 12i along b and 0.76 + 12i along c.", "The remaining notes are on the crystal's structure and ground state.", "The crystal's relaxation began in space group P4/mmm with 4 atoms in the primitive cell, and didn't keep that symmetry.", "The magnetic order is undecided, since an order that lay near or below parallel spins in rougher runs has no final run on this structure."]}, "run_times": {"this_property": ["r²SCAN single point with independent-particle optics (4 atoms, 3,584 k-points, 1,792-point k-mesh for the optics, 61 bands, k·p interpolation between the k-points, spin-polarised): 89 s on 16 vCPUs (Intel Xeon)."]}}